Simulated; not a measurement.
{"formula": "Sr6Nb2O11", "space_group": "P1", "property": "surface energy and band edges", "of": {"face": "(1 0 0)", "terminations": ["Sr (out of SrO2), with SrO at 1.30 Å, SrO at 1.52 Å, 2 O at 1.62 Å, half a plane of O at 2.04 Å, Nb (out of SrNb) at 2.30 Å, O (out of SrO) at 2.42 Å and O at 2.70 Å beneath it as cut", "Sr (out of SrO), with Sr (out of SrNb) at 0.14 Å, half a plane of O at 0.33 Å, O at 0.52 Å, O at 1.28 Å, Sr at 1.56 Å, Nb at 1.80 Å, Sr at 1.97 Å, 2 O (out of SrO2) at 2.41 Å and SrO at 2.64 Å beneath it as cut"]}, "method": {"name": "r²SCAN on a slab", "program": "dft"}, "notes": ["The cut isn't flat, but goes round some atoms.", "The cut breaks 21.1 Sr–O (2.41 to 2.83 Å) bonds per nm², for the two new faces together.", "The slab's two sides differ, so its energy and stress are their means, and any pair of numbers is in the order of the terminations.", "The slab is bare and stoichiometric. A learned potential (PET-OMat) chose its cut.", "The remaining notes are on the crystal's structure and ground state.", "In a wide-gap oxide of Ti, V, Nb, Ta, Mo or W, the gap in r²SCAN is typically 0 to 15% below the measured edge of absorption, by our tests."], "caution": "Some of these results are doubtful; see the notes after them.", "structure": {"cell": {"a": 5.952, "b": 5.962, "c": 19.284, "alpha": 81.7, "beta": 82.42, "gamma": 60.09}, "sites": [["Sr", "1a", 0, 0, 0], ["Sr", "1a", 0.0257, 0.081, 0.8166], ["Sr", "1a", 0.177, 0.2625, 0.402], ["Sr", "1a", 0.2273, 0.3586, 0.2186], ["Sr", "1a", 0.3091, 0.3161, 0.0301], ["Sr", "1a", 0.3882, 0.4441, 0.689], ["Sr", "1a", 0.4734, 0.5877, 0.5004], ["Sr", "1a", 0.5252, 0.6342, 0.3178], ["Sr", "1a", 0.6641, 0.7178, 0.9011], ["Sr", "1a", 0.6924, 0.7954, 0.7183], ["Sr", "1a", 0.8271, 0.8905, 0.5292], ["Sr", "1a", 0.8774, 0.0428, 0.1888], ["Nb", "1a", 0.0281, 0.2454, 0.6093], ["Nb", "1a", 0.342, 0.3997, 0.8596], ["Nb", "1a", 0.6742, 0.6796, 0.1093], ["Nb", "1a", 0.8483, 0.9568, 0.359], ["O", "1a", 0.0065, 0.6797, 0.1093], ["O", "1a", 0.0528, 0.5182, 0.7954], ["O", "1a", 0.0836, 0.0691, 0.2964], ["O", "1a", 0.0968, 0.6719, 0.9236], ["O", "1a", 0.1479, 0.7031, 0.4167], ["O", "1a", 0.1601, 0.0632, 0.529], ["O", "1a", 0.1831, 0.4761, 0.5817], ["O", "1a", 0.2153, 0.1081, 0.6901], ["O", "1a", 0.2337, 0.1548, 0.9126], ["O", "1a", 0.4443, 0.6453, 0.802], ["O", "1a", 0.4863, 0.8041, 0.0288], ["O", "1a", 0.5194, 0.0392, 0.1369], ["O", "1a", 0.5411, 0.5553, 0.1898], ["O", "1a", 0.5443, 0.2005, 0.3047], ["O", "1a", 0.5903, 0.1199, 0.7984], ["O", "1a", 0.6244, 0.8425, 0.422], ["O", "1a", 0.6283, 0.2911, 0.9244], ["O", "1a", 0.6967, 0.5777, 0.6097], ["O", "1a", 0.7522, 0.2404, 0.4214], ["O", "1a", 0.7976, 0.0904, 0.6361], ["O", "1a", 0.9023, 0.32, 0.0817], ["O", "1a", 0.9294, 0.6883, 0.2941]], "relaxed_in": "r²SCAN", "starting_structure": "a calculated one from the Alexandria database", "slab": {"atoms": 114, "thickness_A": 15.4, "surface_cell": {"a": 5.96, "b": 19.28, "gamma": 81.7}}}, "values": {"mean_surface_energy_J_per_m2": null, "ionisation_energy_eV": null, "electron_affinity_eV": null}, "ground_state": {"method": "r²SCAN", "program": "dft", "energy_above_hull_meV_per_atom": 0, "magnetic_order": "none"}, "notes_on_the_results": {"notes": ["As cut, the slab has an electric field inside, from a polar cut or from charge that passes between its sides, and it wasn't relaxed. Another termination of this face needn't have one. Such a field tilts a slab's levels, and makes its energy depend on its thickness. So its figures are unreliable, and none is given as a value."], "on_the_method": {"known_error": "None applies, since it gives no value."}}, "run_times": {"this_property": ["The learned potential PET-OMat, first guess at the structure, which DFT may not use (38 atoms): 15 s on 4 vCPUs (Intel Xeon).", "The learned potential PET-OMat, screening and relaxations of candidate slabs, 7 runs: from 1.9 min (at most 128 atoms, 1 face) to 14 min (at most 128 atoms, 15 faces) on 16 vCPUs, summing to 42 min.", "r²SCAN single point, 29 runs: from 17 s (38 atoms, 24 k-points) to 12 min (152 atoms, 30 k-points, cell with vacuum) on 16 vCPUs (AMD EPYC), summing to 1.7 h.", "r²SCAN single point (190 atoms, 30 k-points, cell with vacuum): 9.2 min on 32 vCPUs (AMD EPYC).", "r²SCAN relaxation in a fixed cell, 2 runs (3 k-points, cell with vacuum): 75 s (114 atoms, 6 steps) and 3.6 min (190 atoms, 8 steps) on 16 vCPUs (AMD EPYC).", "r²SCAN single point with band energies, 3 runs: from 15 s (38 atoms, 16 k-points, bands at 1 k-point) to 8.8 min (190 atoms, 4 k-points, bands at 14 k-points, cell with vacuum) on 16 vCPUs, summing to 9.4 min.", "HSE06 single point with band energies (38 atoms, 16 k-points, bands at 4 k-points): 71 s on 32 vCPUs (AMD EPYC).", "HSE06 single point (114 atoms, 3 k-points, cell with vacuum): 5.6 min on 16 vCPUs (AMD EPYC).", "Together these used 49 vCPU-hours.", "These runs were for 9 cuts of its faces together."]}}